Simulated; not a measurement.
{"formula": "NaPr2RuO6", "space_group": "P2_1/c", "property": "orbital make-up of the electronic states", "method": {"name": "r²SCAN, with Löwdin's projections of the states", "program": "our DFT code", "known_error": "In our tests on 61 crystals, our DFT code and VASP agreed within 0.05 eV on a centre and 1 point on a share nine times in ten, but another choice of orbitals often changes a share by 10 to 60% of itself, and typically moves a centre by 0.1 eV, or by 0.3 for an early metal's d and 0.7 for a metal's p."}, "notes": ["Our DFT code projects the states on free atoms' orbitals, made orthogonal by Löwdin's method, and our own script averages over energy, so counts and shares are approximate.", "A shell's centre is the mean energy of the middle 80% of its filled states, over all its element's atoms, and its marks are the means around their 10% and 90% points. Its count includes its share of the bonds, so a formally empty shell has one too.", "What a shell has below the lowest energy that is counted, as in the 2s bands of N, O and F, is left out, so its count can be short.", "Energies are from the valence-band top, and states are counted down to −12 eV. A shell may have gaps between its marks, so its centre is a mean and needn't be a level. Weight in a distant band can pull a mark far out, and the centre too.", "The shares of the highest filled and the lowest empty state are means over any states that are degenerate with them. Those within 0.3 eV can differ, since a flatter band nearby can outweigh that state.", "The rest of the states lies in shells that aren't named, such as most elements' outer s, or in no orbital, as between the atoms. Most metals' empty p shells aren't projected on, so their neighbours' counts and shares take in part of that weight.", "The d shell of Pr is wide enough to take in part of the neighbours' states, so its weight in the filled states can be too high.", "The remaining notes are on the crystal's structure and ground state.", "Pr is calculated as trivalent, with its 4f electrons held in the core, so their moment and levels are left out. Its PAW file is pslibrary's, regenerated with an added f projector that was set by agreement with VASP.", "Pr's filled 4f level can really lie above the anions' bands, and narrow the gap greatly.", "r²SCAN can choose the wrong magnetic order, or give one to a crystal that really has none."], "caution": "The crystal's structure or ground state is in some doubt; see the notes after the results.", "structure": {"cell": {"a": 5.538, "b": 5.943, "c": 9.63, "beta": 124.28}, "sites": [["Na", "2a", 0, 0, 0], ["Pr", "4e", 0.2283, 0.0708, 0.7476], ["Ru", "2d", 0.5, 0, 0.5], ["O", "4e", 0.1616, 0.1744, 0.4509], ["O", "4e", 0.27, 0.7205, 0.4374], ["O", "4e", 0.3787, 0.0425, 0.2685]], "relaxed_in": "r²SCAN", "starting_structure": "a measured one from the Crystallography Open Database"}, "values": {"filled_shells": {"Pr 5d": {"electrons_per_atom": 1.2, "centre_eV": -2.99, "lower_mark_eV": -5.0, "upper_mark_eV": -1.2}, "Ru 4d": {"electrons_per_atom": 5.5, "centre_eV": -4.11, "lower_mark_eV": -5.5, "upper_mark_eV": -0.2}, "O 2p": {"electrons_per_atom": 4.9, "centre_eV": -2.48, "lower_mark_eV": -4.9, "upper_mark_eV": -0.9}}, "shares_within_0.3_eV_of_the_valence_band_top_percent": {"O 2p": 55, "Ru 4d": 38, "Pr 5d": 4, "the rest": 3}, "shares_within_0.3_eV_of_the_conduction_band_bottom_percent": {"Ru 4d": 63, "O 2p": 30, "Pr 5d": 5, "the rest": 3}, "shares_of_the_highest_filled_state_percent": {"O 2p": 57, "Ru 4d": 36, "Pr 5d": 4, "the rest": 2}, "shares_of_the_lowest_empty_state_percent": {"Ru 4d": 65, "O 2p": 26, "Pr 5d": 5, "the rest": 4}}, "ground_state": {"method": "r²SCAN", "program": "our DFT code", "energy_above_hull_meV_per_atom": 0, "magnetic_order_without_4f_moments": "antiferromagnetic"}, "notes_on_the_results": {"notes": ["The remaining notes are on the crystal's structure and ground state.", "Without a U, the gap in r²SCAN of a compound with moments on an open d shell can be several times too narrow.", "The ground state leaves out spin–orbit coupling, which is strong on Ru, and can change or remove the moments, and with them the order and any gap."]}, "run_times": {"this_property": ["Our DFT code, r²SCAN single point with density of states (20 atoms, 100 k-points, 700-point k-mesh for the density of states, spin-polarised): 2.0 min on 16 vCPUs (AMD EPYC)."]}}